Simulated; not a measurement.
{"formula": "SrHgBr4", "space_group": "I4_1/a", "property": "electric field gradients and quadrupole couplings", "method": {"name": "r²SCAN+rVV10", "program": "dft", "known_error": "These runs use's own PAW data, which differ from the ground state's."}, "notes": ["The gradients are for atoms at rest. Vzz is the tensor's principal value of largest size. A coupling is the size of eQVzz/h, for the isotope's tabulated quadrupole moment Q (Stone, IAEA, INDC(NDS)-0833, 2021).", "Spin–orbit coupling is left out, which can move the gradients at and beside Hg. In our tests it moved some heavy elements' by next to nothing, and Bi's in Bi₂Se₃ by over half.", "We haven't compared a gradient at Hg with measurement, so the known error doesn't cover it.", "The remaining notes are on the crystal's structure and ground state.", "The gap of a halide in r²SCAN+rVV10 is typically 25 to 35% too narrow, by our tests.", "With spin–orbit coupling a gap in r²SCAN+rVV10 is usually too narrow, so it needn't be nearer the real one than the gap without."], "structure": {"origin_choice": 2, "cell": {"a": 7.097, "c": 15.172}, "sites": [["Sr", "4a", 0, 0.25, 0.125], ["Hg", "4b", 0, 0.25, 0.625], ["Br", "16f", 0.1783, 0.019, 0.2868]], "relaxed_in": "r²SCAN+rVV10", "starting_structure": "a calculated one, made by putting other elements into a structure from the Materials Project or the Crystallography Open Database and relaxing it with the learned potential PET-OMat"}, "values": {"sites": {"Sr": {"Vzz_1e21_V_per_m2": -0.163, "asymmetry": 0.0, "isotope": "87Sr", "quadrupole_coupling_size_MHz": 1.2, "highest_NQR_line_MHz": 0.2}, "Hg": {"Vzz_1e21_V_per_m2": 9.97, "asymmetry": 0.0, "Vzz_axis": "along c", "isotope": "201Hg", "quadrupole_coupling_size_MHz": 93.3, "highest_NQR_line_MHz": 46.7}, "Br": {"Vzz_1e21_V_per_m2": 27.8, "asymmetry": 0.4, "isotope": "79Br", "quadrupole_coupling_size_MHz": 207, "highest_NQR_line_MHz": 106}}}, "ground_state": {"method": "r²SCAN+rVV10", "program": "dft", "energy_above_hull_meV_per_atom": 22, "magnetic_order": "none"}, "run_times": {"this_property": ["r²SCAN+rVV10 single point with electric field gradients (12 atoms, 128 k-points): 28 s on 4 vCPUs (Intel Xeon)."]}}